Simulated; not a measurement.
{"material": "amorphous Si₄O₅N₂", "defect": "La in place of Si", "method": "These results are calculated by density functional theory, in the hybrid HSE06 unless a key names another functional. The film is modelled by 6 periodic cells, with no surface, which were chosen from 32 for a low energy, a wide gap and few dangling bonds. First learned NEP potentials quenched them from the melt at about 4 K/ps and a chosen density, with springs against gas molecules, and the learned PET-MAD-S 1.6 annealed those. r²SCAN then aged each by keeping whichever of over 100 local disturbances lowered it, and r²SCAN+rVV10 relaxed it to zero stress. Plain r²SCAN then relaxed its atoms once more. Each site is a random Si atom of a cell. The film only relaxes about the defect, and isn't melted or annealed with it, so an impurity that was there during growth may be bonded otherwise. Our plane-wave PAW DFT code relaxed each charge at fixed volume and spin, first in r²SCAN (500 eV) from distorted starts and from the neighbouring charges' structures, and then in HSE06 (450 eV) from the best of those, at the k-point (¼, ¼, ¼), with Γ too for the band edges. Spin–orbit coupling and zero-point motion are left out. Charged cells have Kumagai and Oba's correction, and vertical levels that of Gake et al., both in our own code, with the film's dielectric constants from perturbation theory in r²SCAN, at Γ in one to three of its cells.", "known_error": "In our tests, mostly on vacancies, H and main-group guests in oxides and nitrides, a site's thermodynamic level in HSE06 moved by 0.05 eV in VASP at the same structures (root mean square), by 0.2 in a cell four times as large, and by 0.2 with 60% more starts, which moved a mean of six sites by 0.1. Most hardly moved, and a few by 1 eV or more. Those starts moved HSE06's vertical levels by 0.4 eV, and formation energies in both HSE06 and r²SCAN by 0.2, apart from two sites in Si₃N₄. Where we compared them, HSE06's gaps of such cells lay from about 1.5 eV under measured ones (SiO₂ and AlN) to about 1 over (Nb₂O₅), so whether a level near an edge is in a real film's gap isn't settled.", "check_against_measurements": "We found no measured level of an identified defect in an amorphous nitride. In HSE06, eleven vertical levels in amorphous oxides were 0.9 eV from measured absorption, photoemission and detrapping energies (root mean square), which misses our bar of 0.6, though an absorption also has the attraction that these leave out. The error in a change was 1.2 eV, against 2.1 for predicting none. HSE06's thermodynamic levels in two silicate glasses failed against redox potentials in melts: under 80% of pairs were in order, and changes were worse than predicting none. A melt compensates each charge and these cells don't, and the errors follow the defect's charge, by about 1 eV for each unit.", "warnings": ["Some of these results are doubtful; see the notes after them."], "definitions": "A level is the Fermi level at which two relaxed charges are equal in energy, whatever barrier lies between them. A vertical level keeps the atoms of its first charge, and has no attraction between electron and hole. Each method's edges are its own highest filled and lowest empty levels of the same cell with nothing added. They can be tail states, and they and the film's own traps can lie on the miscoordinated atoms that a fast quench leaves. U is the level at which a charge gains an electron less that at which it loses one. It is given only at sites where every carrier is on or beside the defect, and the spin on the La changes in both steps with no bond between anions made or broken, so its mean needn't be the difference of the mean levels. A carrier counts as spread if under about half of it lies in a sphere of 15 atoms' volume. So small a cell can't hold a shallow, hydrogen-like state. A state with no unpaired electron is spin-restricted. Each method has its own state of each charge, which is the lowest that it found, except that one with a spread carrier has to be 0.7 eV lower to count, and one with a carrier trapped elsewhere 0.5 eV. Charges that weren't tried can be lower, as the film itself can trap further carriers. A bond is any contact within 0.45 Å of the covalent radii's sum that no third atom bridges at over 80°. Formation energies have the Fermi level at the method's own valence edge, and exchange atoms with double hcp La and Si. They leave out what the glass itself gained, where undoing the defect shows a gain. If the La held all the change, its formal valence would be the charge plus 4. An atom's spin or share is that in its Voronoi cell.", "charges_tried": ["0", "−1"], "site": "2 of 6", "place_angstrom": [5.68, 1.1, 10.53], "bonds_of_the_Si_that_was_there_in_r2scan": "O at 1.64, N at 1.78, N at 1.80, N at 1.88 Å", "the_host_cells_atoms_by_number_of_bonds_in_r2scan": {"N": {"3": 20}, "O": {"2": 50}, "Si": {"4": 40}}, "structure_before_relaxing_made_from_the_r2scan_host": {"lattice_angstrom": [[11.634, -0.256, 0.171], [-0.246, 10.845, -0.217], [0.17, -0.221, 11.274]], "positions_angstrom": {"N1": [8.32, 10.47, 7.7], "N2": [6.98, 2.44, 10.48], "N3": [9.08, 9.71, 2.35], "N4": [3.96, 1.21, 9.97], "N5": [8.33, 8.08, 0.65], "N6": [2.62, 1.89, 1.25], "N7": [1.81, 10.09, 5.14], "N8": [1.41, 1.36, 3.61], "N9": [5.89, -0.08, 9.21], "N10": [10.74, 10.32, 4.77], "N11": [5.42, 3.19, 5.36], "N12": [10.48, 3.26, 8.0], "N13": [1.07, 9.55, 2.85], "N14": [8.21, -0.28, 4.99], "N15": [11.22, 9.08, 0.45], "N16": [10.86, 7.43, 2.22], "N17": [5.6, 4.95, 9.58], "N18": [10.18, 1.37, 3.58], "N19": [5.34, 3.08, 8.09], "N20": [-0.11, 7.8, 4.72], "O21": [5.24, 10.31, 4.9], "O22": [11.15, 0.43, 7.83], "O23": [4.52, 2.61, 2.85], "O24": [7.87, 3.74, 8.15], "O25": [1.38, 0.36, 10.49], "O26": [5.9, 7.86, 4.61], "O27": [11.75, 2.07, 5.91], "O28": [9.12, 4.36, 5.88], "O29": [1.71, 5.86, 5.17], "O30": [5.25, 1.02, 0.85], "O31": [6.88, 5.55, 5.53], "O32": [10.81, 0.75, 0.96], "O33": [8.95, 2.41, 1.3], "O34": [11.31, 6.09, 7.1], "O35": [4.63, 5.37, 6.89], "O36": [10.32, 8.5, 7.99], "O37": [0.43, 4.8, 9.52], "O38": [9.09, 1.88, 6.39], "O39": [10.16, 10.27, 9.82], "O40": [7.41, 8.49, 9.22], "O41": [11.44, 5.17, 3.67], "O42": [3.54, 6.33, 0.11], "O43": [1.93, 2.99, 10.53], "O44": [6.6, 1.35, 3.65], "O45": [4.68, 5.6, 4.21], "O46": [3.8, 8.44, 5.98], "O47": [1.3, 2.67, 8.06], "O48": [5.39, 4.92, 1.01], "O49": [9.62, 3.59, 10.44], "O50": [6.78, 3.88, 3.09], "O51": [9.83, 5.87, 9.06], "O52": [6.67, 6.44, 2.63], "O53": [2.02, 3.88, 3.31], "O54": [6.73, 1.18, 6.71], "O55": [2.93, 9.96, 7.92], "O56": [6.09, 7.11, 11.06], "O57": [4.26, 7.54, 2.4], "O58": [2.06, 6.27, 2.49], "O59": [3.76, 0.11, 2.95], "O60": [8.78, 6.82, 6.79], "O61": [7.9, 4.72, 0.89], "O62": [6.95, 9.66, 11.48], "O63": [6.14, 9.01, 7.02], "O64": [4.24, 1.04, 7.07], "O65": [9.13, 6.36, 4.19], "O66": [6.45, 9.67, 2.68], "O67": [0.09, 3.08, 1.82], "O68": [2.95, 4.62, 8.71], "O69": [2.01, 8.18, 0.84], "O70": [1.51, 8.06, 6.86], "Si71": [2.51, 9.27, 6.49], "Si72": [5.29, 8.89, 5.67], "Si73": [1.54, 2.6, 2.43], "Si74": [11.56, 1.11, 4.63], "Si75": [6.72, -0.16, 4.16], "Si76": [0.34, 9.4, 4.43], "Si77": [10.49, 4.37, 9.31], "Si78": [3.0, 7.06, 1.46], "Si79": [7.26, 8.17, 10.78], "Si80": [9.61, -0.23, 3.99], "Si81": [10.37, 1.9, 1.97], "Si82": [0.77, 6.97, 5.93], "Si83": [4.51, 4.57, 8.3], "Si84": [0.61, 8.67, 1.5], "Si85": [8.27, 3.31, 0.14], "Si86": [5.83, 2.75, 3.75], "Si87": [5.39, 4.93, 5.53], "Si88": [6.72, 4.99, 1.93], "Si89": [8.46, 5.8, 5.57], "Si90": [2.5, 1.51, 10.84], "Si91": [2.34, -0.09, 3.72], "Si92": [1.65, 3.8, 9.18], "Si93": [5.25, 5.72, 11.05], "Si94": [8.2, 0.55, 6.51], "Si95": [1.43, 5.33, 3.64], "Si96": [11.58, -0.48, 11.16], "Si97": [4.25, 0.28, 8.54], "Si98": [6.59, 3.53, 9.15], "Si99": [11.54, 2.0, 7.51], "Si100": [7.59, 9.44, 1.58], "Si101": [9.94, 10.1, 8.23], "Si102": [10.06, 6.89, 7.78], "Si103": [6.86, 9.72, 8.29], "Si104": [9.06, 3.33, 7.1], "Si105": [5.33, 6.9, 3.45], "Si106": [5.42, 2.12, 6.72], "Si107": [4.08, 1.36, 1.93], "Si108": [10.67, 6.61, 3.7], "Si109": [9.84, 8.48, 1.32], "La110": [5.68, 1.1, 10.53]}}, "gap_in_hse06_ev": 5.33, "gap_in_r2scan_ev": 4.35, "levels": [{"charges": "0/−1", "above_valence_edge_in_hse06_ev": 1.19, "below_conduction_edge_in_hse06_ev": 4.14, "above_valence_edge_in_r2scan_ev": 0.6, "notes_on_hse06": ["Here the spin changes on the atoms beside the La, and hardly on the La itself."]}], "vertical_levels": [{"from_charge": "0", "to_charge": "−1", "above_valence_edge_in_hse06_ev": 2.46, "below_conduction_edge_in_hse06_ev": 2.86}, {"from_charge": "−1", "to_charge": "0", "above_valence_edge_in_hse06_ev": 0.2, "below_conduction_edge_in_hse06_ev": 5.13}], "states_in_hse06": [{"charge": "0", "unpaired_electrons": 1, "carriers": "on or beside the defect", "lowest_of_the_charges_tried_at_fermi_levels": "below 1.19 eV", "formation_energy_in_r2scan_ev": -1.74, "bonds_of_the_added_La": "O at 2.12, N at 2.42, N at 2.44, O at 2.49, N at 2.69 Å", "atoms_with_most_spin": [{"atom": "N4", "spin": 0.84, "from_the_added_atom_angstrom": 2.7, "bonds": "Si at 1.75, Si at 1.77, La at 2.69 Å"}], "other_minima": [{"uncorrected_energy_over_this_in_hse06_ev": 0.19, "unpaired_electrons": 1}], "unpaired_electrons_tried_in_either_method": [1], "starts": {"HSE06": 3, "r²SCAN": 9}, "largest_force_ev_per_angstrom": 0.028, "relaxed_positions_of_atoms_that_moved_over_0.15_angstrom": {"N2": [7.64, 3.1, 10.44], "N4": [3.85, 0.99, 9.95], "N9": [5.73, -0.5, 8.82], "N17": [5.78, 5.22, 9.51], "N19": [5.61, 3.13, 8.28], "O23": [4.38, 2.6, 3.08], "O24": [7.99, 4.15, 7.96], "O25": [1.23, 0.4, 10.6], "O26": [5.73, 7.9, 4.45], "O28": [9.26, 4.39, 5.76], "O30": [5.25, 1.02, 1.16], "O32": [10.53, 0.72, 0.95], "O33": [9.09, 2.7, 1.35], "O37": [0.73, 4.93, 9.33], "O38": [9.09, 1.95, 6.54], "O43": [2.08, 2.95, 10.48], "O46": [3.88, 8.51, 6.15], "O48": [5.6, 4.97, 0.86], "O49": [10.2, 4.04, 10.73], "O51": [10.03, 6.02, 9.07], "O55": [2.71, 10.08, 7.81], "O56": [6.0, 7.31, 11.13], "O57": [4.13, 7.44, 2.36], "O58": [1.97, 6.13, 2.32], "O61": [8.21, 5.06, 1.16], "O62": [7.07, 9.76, 11.46], "O63": [6.46, 8.62, 6.77], "O64": [4.23, 1.24, 7.18], "O68": [3.16, 4.51, 8.67], "Si77": [10.77, 4.56, 9.32], "Si78": [2.93, 6.98, 1.36], "Si83": [4.71, 4.61, 8.33], "Si85": [8.69, 3.81, 0.22], "Si92": [1.82, 3.77, 9.12], "Si97": [4.22, 0.17, 8.44], "Si98": [6.92, 3.9, 9.16], "Si103": [6.83, 9.47, 8.08], "Si104": [9.18, 3.47, 7.08], "Si106": [5.5, 2.21, 6.85], "Si107": [4.05, 1.34, 2.1], "La110": [6.46, 1.0, 10.6]}}, {"charge": "−1", "unpaired_electrons": 0, "lowest_of_the_charges_tried_at_fermi_levels": "above 1.19 eV", "formation_energy_in_r2scan_ev": -1.14, "correction_included_in_hse06_ev": 0.11, "bonds_of_the_added_La": "O at 2.13, N at 2.42, N at 2.47, N at 2.48, O at 2.56, N at 3.19 Å", "unpaired_electrons_tried_in_either_method": [0], "starts": {"HSE06": 1, "r²SCAN": 7}, "largest_force_ev_per_angstrom": 0.017, "relaxed_positions_of_atoms_that_moved_over_0.15_angstrom": {"N2": [7.62, 3.08, 10.44], "N4": [3.86, 0.97, 9.97], "N9": [5.72, -0.52, 8.77], "N17": [5.78, 5.21, 9.51], "N19": [5.62, 3.12, 8.27], "O23": [4.33, 2.57, 3.15], "O24": [8.0, 4.15, 7.96], "O25": [1.24, 0.38, 10.62], "O26": [5.7, 7.9, 4.44], "O28": [9.24, 4.38, 5.76], "O30": [5.33, 1.07, 1.28], "O32": [10.52, 0.72, 0.94], "O33": [9.1, 2.71, 1.36], "O37": [0.73, 4.92, 9.33], "O38": [9.1, 1.94, 6.53], "O46": [3.87, 8.52, 6.16], "O48": [5.57, 4.97, 0.86], "O49": [10.17, 4.04, 10.72], "O51": [10.04, 6.02, 9.06], "O55": [2.67, 10.08, 7.81], "O56": [5.99, 7.31, 11.12], "O57": [4.11, 7.42, 2.36], "O58": [1.94, 6.11, 2.3], "O61": [8.18, 5.04, 1.16], "O63": [6.48, 8.6, 6.74], "O64": [4.22, 1.21, 7.16], "O68": [3.16, 4.46, 8.74], "Si77": [10.76, 4.55, 9.31], "Si78": [2.91, 6.97, 1.35], "Si83": [4.69, 4.58, 8.35], "Si85": [8.67, 3.79, 0.22], "Si92": [1.8, 3.73, 9.16], "Si98": [6.91, 3.88, 9.16], "Si103": [6.82, 9.48, 8.07], "Si104": [9.17, 3.46, 7.08], "Si105": [5.19, 6.84, 3.4], "Si106": [5.48, 2.18, 6.86], "Si107": [4.05, 1.34, 2.12], "La110": [6.25, 1.01, 10.57]}}], "notes_on_the_results": {"warnings": ["HSE06 often shares a hole between two O in silica, as at five of our six sites of Al there, where spin resonance finds it on one."]}}